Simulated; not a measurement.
{"formula": "Rb2Pt3USe6", "space_group": "Fmmm", "property": "relaxed structure and formation energy", "method": {"name": "r²SCAN+rVV10", "program": "dft", "known_error": "On compounds of Pa to Cm in our tests, with or without rVV10, it missed over 50 measured formation enthalpies by 0.07 to 0.08 eV per atom and 147 volumes by 2.2% on average. Its competing phases and elements may have used any of our builds. Put on one zero, their energies agreed within 0.13 meV per atom in nine of ten, but about one magnetic run in fifty ended in another state."}, "notes": ["The values with spin–orbit coupling rest on a further run, with no atom moved and the spins started along c. All the others leave it out. With Pa to Cm we haven't tested the coupling's effect on the formation energy against measurement, and it can differ much between functionals and between programs.", "The hull is built from a list of measured and predicted phases of these elements, in the same method. Most of those were relaxed by a learned potential and then loosely by DFT, which in a few left the potential's cell as it was.", "In our tests the cohesive energies of 22 transition metals missed by 0.4 eV per atom on average, and a compound carries its elements' errors in proportion.", "In our tests the cohesive energies of Th to Cm missed by up to 1 eV per atom.", "A label such as Rb1 counts that element's sites, in the structure's order.", "The formation energy is relative to bcc Rb, fcc Pt, α-U and trigonal Se.", "Our list of phases has no other structure of this formula, so none was compared.", "A partly filled 5f shell has several states in r²SCAN, and a calculation can end in one that is up to 0.1 eV per atom above the lowest, with another gap and another ranking of the magnetic orders.", "The moments on uranium are the spins alone, without the orbital moment, which opposes the spin and is usually as large or larger. The real moments on uranium, and their order, may be quite different, or they may vanish.", "Uranium has no stable isotope, so this crystal is radioactive.", "r²SCAN+rVV10 can choose the wrong magnetic order, or give one to a crystal that really has none."], "caution": "Some of these results are doubtful; see the notes after them.", "values": {"formation_energy_eV_per_atom": -1.009, "energy_above_hull_meV_per_atom": 0, "cohesive_energy_eV_per_atom": 4.53, "band_gap_eV": 0.39, "gap_is_direct": false, "least_direct_gap_eV": 0.53, "density_g_per_cm3": 7.47, "volume_Å3_per_atom": 27.19, "magnetic_order": "ferromagnetic", "kind_of_order_is_decided_in_this_method": false, "net_moment_μB_per_formula_unit": 2.0, "formation_energy_with_spin_orbit_eV_per_atom": -0.991, "band_gap_with_spin_orbit_eV": 0.37, "dimensions_of_bonding": 3, "is_polar": false, "nearest_neighbours_Å": {"Pt–Se": 2.46, "U–Se": 2.84, "Rb–Se": 3.34}, "neighbours": {"Rb1": "8 Se (4 at 3.34 and 4 at 3.35 Å)", "Rb2": "10 Se (2 at 3.60, 4 at 3.67 and 4 at 4.04 Å)", "Pt1": "4 Se at 2.46 Å, 3 Pt (2 at 3.29 and 1 at 3.35 Å) and 2 U at 3.39 Å [PtSe₄ square]", "Pt2": "4 Se (2 at 2.47 and 2 at 2.48 Å), 2 Pt at 3.29 and 3.35 Å and 2 U at 3.35 and 3.42 Å [PtSe₄ square]", "U": "6 Se (4 at 2.84 and 2 at 2.88 Å) and 6 Pt (2 at 3.35, 2 at 3.39 and 2 at 3.42 Å) [USe₆ trigonal prism]", "Se1": "2 Pt at 2.47 Å (85° apart), 1 U at 2.88 Å and 3 Rb (2 at 3.34 and 1 at 3.60 Å)", "Se2": "2 Pt at 2.46 and 2.48 Å (83° apart), 1 U at 2.84 Å and 3 Rb (1 at 3.35, 1 at 3.67 and 1 at 4.04 Å)"}, "lowest_mixture_of_other_formulas": [{"formula": "RbPt2Se3", "space_group": "R-3m", "share_of_atoms": 0.543, "formation_energy_eV_per_atom": -0.727, "structure_is_from": "the Materials Project"}, {"formula": "Rb2Pt4U6Se17", "space_group": "P4/mnc", "share_of_atoms": 0.236, "formation_energy_eV_per_atom": -1.261, "structure_is_from": "the Materials Project"}, {"formula": "Rb2USe3", "space_group": "C2/m", "share_of_atoms": 0.179, "formation_energy_eV_per_atom": -1.571, "structure_is_by_analogy": true}, {"formula": "UPt8", "space_group": "I4/mmm", "share_of_atoms": 0.041, "formation_energy_eV_per_atom": -0.426, "structure_is_from": "OQMD"}], "energy_above_that_mixture_meV_per_atom": -16}, "measured": ["Measured at 100 K: a = 10.047 Å, b = 14.786 Å and c = 17.466 Å (Oh et al., Inorganic Chemistry, 2012; COD 4328811). The relaxed volume is 0.6% larger. In the measured cell, the relaxed fractional coordinates put every atom within 0.06 Å of its measured place.", "Measured: volume 27.03 Å³/atom (100 K, diffraction)."], "structure": {"cell": {"a": 10.053, "b": 14.818, "c": 17.523}, "sites": [["Rb", "8f", 0.25, 0.25, 0.25], ["Rb", "8h", 0, 0.1755, 0], ["Pt", "8g", 0.3332, 0, 0], ["Pt", "16n", 0.1667, 0, 0.1617], ["U", "8i", 0, 0, 0.3318], ["Se", "16m", 0, 0.1146, 0.1988], ["Se", "32p", 0.1913, 0.1159, 0.4003]], "relaxed_in": "r²SCAN+rVV10", "before_relaxation": {"source": "a measured one from the Crystallography Open Database", "space_group": "Fmmm", "cell": {"a": 10.047, "b": 14.786, "c": 17.466}, "sites": [["Rb", "8f", 0.25, 0.25, 0.25], ["Rb", "8h", 0, 0.1794, 0], ["Pt", "8g", 0.3323, 0, 0], ["Pt", "16n", 0.1659, 0, 0.1611], ["U", "8i", 0, 0, 0.3326], ["Se", "16m", 0, 0.114, 0.1991], ["Se", "32p", 0.192, 0.1157, 0.4003]]}}, "notes_on_the_results": {"notes": ["DFT reaches this structure both by itself and after a learned potential has taken the relaxation's first steps. No distortion of lower symmetry was looked for, except any that an order of spins or orbitals brings, so the crystal may be unstable against one.", "Another state ties with parallel spins, which are shown by convention.", "The lowest orders that were compared lie within 1 meV per magnetic atom of each other, so in this method the crystal would order only below about 10 K, if at all, unless other pairs of spins couple more strongly.", "Through its 4 Se, each Pt shares edges with 2 Pt and 2 U. Through its 6 Se, U shares edges with 6 Pt. That count leaves out Rb.", "The relaxed crystal is itself among the listed phases, one from the Materials Project, and the Materials Project or the COD lists a sample in its space group.", "The magnetic order is undecided, since the lowest states are too close to rank with confidence.", "The gap depends on the order: in r²SCAN+rVV10 and on the same k-points, another state, with opposed spins and no net moment, has a gap that is 0.22 eV wider.", "The band gap is indirect, from Γ to a point near k = (0.34, 0.03, 1). Both edges of the gap belong to the majority spin. The least direct gap within one spin lies at a point near k = (0.44, 0, 0). r²SCAN puts the filled 5f levels of uranium too high and the empty ones too low, so the real gap may be much wider than r²SCAN's. Here k is in the reciprocal axes of the conventional cell.", "Spin–orbit coupling changes the gap by at most a third, and on average narrows the direct gaps by under a third of the least one, so the bands are taken not to be inverted by it. Its band edges weren't searched for again with spin–orbit coupling, so its gap with that may be too wide."]}, "run_times": {"relaxation_and_ground_state": ["r²SCAN+rVV10 single point, 18 runs (spin-polarised): from 20 s (24 atoms, 16 k-points) to 2.1 min (48 atoms, 36 k-points) on 16 vCPUs (AMD EPYC), summing to 14 min.", "r²SCAN+rVV10 single point (24 atoms, 32 k-points, light settings): 22 s on 4 vCPUs (AMD EPYC).", "r²SCAN+rVV10 relaxation, 3 runs (24 atoms, spin-polarised): from 2.0 min (32 k-points, 2 steps) to 6.7 min (3×3×3 k-mesh, 9 steps) on 16 vCPUs (AMD EPYC), summing to 11 min.", "r²SCAN+rVV10 single point with band energies, 3 runs (24 atoms, spin-polarised): from 34 s (3×3×3 k-mesh, bands at 16 k-points) to 90 s (72 k-points, bands at 66 k-points) on 16 vCPUs (AMD EPYC), summing to 3.1 min.", "r²SCAN+rVV10+SOC single point with band energies (24 atoms, 3×3×3 k-mesh, bands at 16 k-points): 1.7 min on 16 vCPUs (AMD EPYC).", "Together these used 8.0 vCPU-hours."]}}